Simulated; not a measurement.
{"formula": "BaZnOS", "space_group": "Cmcm", "property": "the band gap as a Kohn–Sham gap plus an explicit derivative discontinuity", "method": {"name": "the GLLB-SC potential, starting from the crystal as relaxed in r²SCAN", "program": "GPAW 26.7.0", "run_in": "GLLB-SC", "in_general": "Kuisma and colleagues' potential (2010) models exact exchange, and jumps when an electron is added. It runs self-consistently on the ground state's structure, in any antiferromagnetic order, without spin–orbit coupling. Against measured gaps (Tran and Blaha's list, 2017), at measured cells, ours err by 0.35 eV without bias for 29 common s–p semiconductors. They average 0.8 eV too high for 19 wide-gap insulators, and 0.9 too low for four copper(I) compounds. GPAW gives the levels and the discontinuity, and our own scripts find the band edges. Any check in JDFTx uses pseudopotentials from an atomic solver of our own, since it can't read GPAW's files."}, "structure": {"cell": {"a": 3.954, "b": 12.904, "c": 6.124}, "sites": [["Ba", "4c", 0, 0.3926, 0.25], ["Zn", "4c", 0, 0.0971, 0.25], ["O", "4a", 0, 0, 0], ["S", "4c", 0, 0.6918, 0.25]], "relaxed_in": "r²SCAN", "starting_structure": "a measured one from the Crystallography Open Database"}, "values": {"band_gap_in_GLLB-SC_in_eV": 4.22, "excess_of_the_least_direct_gap_over_the_band_gap_in_GLLB-SC_in_eV": 0}, "notes_on_the_results": {"notes": ["Band gap in GLLB-SC, by GPAW, on the structure that r²SCAN gave: 4.22 eV, direct, at Γ.", "The Kohn–Sham levels lie 3.01 eV apart, and the derivative discontinuity raises the empty ones by 1.21 eV.", "Band gap in r²SCAN itself, by our DFT code in the ground state: 2.69 eV, indirect, from Γ to the zone-boundary point k = (0, 1, 0). Here k is in the reciprocal axes of the conventional cell."]}, "run_times": {"this_calculation": ["GPAW, GLLB-SC ground state and band-edge search (8 atoms, 60 k-points): 1.9 min on 16 vCPUs (AMD EPYC)."]}}